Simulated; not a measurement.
{"property": "formation energy and charge levels of a defect in a 2D semiconductor or insulator", "host": "monolayer MoSe₂ (2H)", "formula": "MoSe2", "defect": "P on a site of Mo", "symbol": "P_Mo", "series": ["Atoms on a site of Mo, in monolayer MoSe₂, with what is put in changing", "Monolayers with P on the site of a cation, with the host changing"], "method": "Plane-wave PAW DFT in our DFT code, on a free-standing monolayer that repeats only in its plane, with no symmetry and no vibrations. r²SCAN+rVV10 made 76 rough relaxations in a cell of 48 sites at one k-point, from different sites, remade bonds, random moves and net spins, and from the lowest neutral shapes among 120 relaxations in a learned potential. The search had no starts from the learned potential PET-MAD. In 3,051 other cases its starts gave a neutral form over 0.1 eV (4% of a typical gap) below the other first starts' in 1.0%, and such a form of another defect in 2.4%. That test covered only neutral states. r²SCAN+rVV10 relaxed the lowest few at each charge in the main cell of 108 sites at Γ, and HSE06, which has no dispersion here, relaxed the lowest few of those, and each charge's shape at the next. r²SCAN+rVV10 also tried HSE06's lowest. rev-vdW-DF2 relaxed only r²SCAN+rVV10's lowest, or failing that HSE06's. Each of these three functionals has its own lattice, which is held. Forces were brought under 0.025 eV/Å. The charges from −2 to +2 were tried. The screened hybrid is a single point on HSE06's structure. It is r²SCAN with a share of exact exchange that follows the sheet's calculated screening, from 6% at short range to 100% at long range. Spin–orbit coupling is only in the values that name it, which are single points with any moment along the normal. Each listed charge's lowest state in the main cell was tested by our DFT code's search for lower electronic states. A charged cell is corrected to a lone defect by our own form of the dielectric-slab correction (after Komsa and others, Phys. Rev. X 4, 031044), with r²SCAN+rVV10's static polarisabilities and the far atoms' potentials.", "lab_check_and_known_error": "This kind missed its lab check for levels, sites and ionisation energies, and passed it for the type of doping. The levels were measured by tunnelling in Mo and W dichalcogenides on substrates, while these sheets are free, and are themselves uncertain by 0.1 to 0.35 eV. With spin–orbit shifts added, HSE06's one-electron levels missed 21 measured depths by 0.30 eV on average (14% of the gap, against a mark of 10%), mostly by being shallower, and ordered 87% of clearly different pairs rightly. Its charge transition levels missed 12 by 0.29 eV (15%), the screened hybrid's by 0.27 (14%), and both ordered only 55% rightly. HSE06 had the measured type of doping in 24 of 26 cases, and the site, shape or spin in 10 of 14, some of them measured on thicker crystals, and two hosts' ionisation energies missed by 3% on average. Before doubtful measurements were set aside those were 25 of 29, 10 of 15 and, for three hosts, 6%. No formation energy was checked against a measurement. In r²SCAN+rVV10, and mostly in Mo and W dichalcogenides, a cell about twice as large moved formation energies and levels by 0.02 eV on average (under 1% of the mean energy or gap), though a shallow carrier's can move by 0.2. In that functional VASP repeated 49 formation energies to 0.02 eV on average (0.7% of their mean size), and 99 levels to under 0.01 eV (0.3% of the gap). In 59 cases from across this kind, a search with three times the starts found an HSE06 state that was over 0.1 eV lower (4% of a typical gap) at 10 of 195 charges, by up to 0.85 eV, though at none in a Mo or W dichalcogenide.", "definitions": "A defect counts as named while its guests stay near their sites and no other atom leaves its own by most of a bond. Other defects of the same atoms, such as swaps, weren't searched in full. Charge transition levels are thermodynamic, between the lowest shapes and spins found at each charge, and include the weakly screened energy of charging a sheet in vacuum. Of the band gaps, only the screened hybrid's and G₀W₀'s have that energy too, so a level just beyond another method's edge (a negative depth) can be inside a free sheet's gap. The screened hybrid's depths can be a few tenths of an eV too large, as its gap is mostly wider than G₀W₀'s and lacks spin–orbit coupling. A substrate or a dielectric would narrow the gap, and make donors and acceptors shallower. A carrier spreads over the cell if its mean weight on the outer half of the atoms is over 60% of that on all. A charge that is only such a carrier isn't counted, and a method that doesn't hold a charge has no value for its levels. A defect that is positive at mid-gap acts as a donor, and one that is negative as an acceptor, while a neutral one may still be a deep trap. There two charges are given where a level lies within 0.1 eV, and a neutral defect's spread carrier counts as given up. The screening length is 2π times the in-plane polarisability. One-electron levels are Kohn–Sham eigenvalues above that method's valence band, aligned by the far atoms with no charge correction. They're among the ten bands on either side of the last filled one, less those that spread over the cell. Without spin or spin–orbit coupling each holds two electrons. HSE06's solid reservoirs have r²SCAN+rVV10's cells, which are scaled to its own minimum unless they hold layers, chains or molecules. In a limit that is rich in one of the host's elements, the monolayer sets the other's, and no further compound is considered. A method in which the monolayer is unstable against its elements has no such limits. Heights count from the bent sheet, and nearest atoms are in Å from the defect's middle, with z along the normal. Moments are Hirshfeld's. A small v is a vacancy.", "notes": ["In r²SCAN+rVV10 the level to the charge +2 lies well inside the valence band, and isn't listed.", "In HSE06 the level to the charge -2 lies well inside the conduction band, and isn't listed."], "host_values": {"lattice_constants_Å": {"HSE06": [3.281], "r²SCAN+rVV10": [3.304], "rev-vdW-DF2": [3.304]}, "bonds_in_HSE06_Å": {"Mo–Se": [2.51]}, "band_gap_eV": {"HSE06": 1.98, "screened hybrid": 2.44, "r²SCAN+rVV10": 1.57, "rev-vdW-DF2": 1.49, "r²SCAN+rVV10 with spin–orbit coupling": 1.46, "G₀W₀ from r²SCAN, on HSE06's structure": 2.18}, "valence_band_from_the_vacuum_eV": {"HSE06": -5.72, "screened hybrid": -5.99, "r²SCAN+rVV10": -5.58, "rev-vdW-DF2": -5.53, "r²SCAN+rVV10 with spin–orbit coupling": -5.48}, "static_screening_length_in_r²SCAN+rVV10_Å": 49.5, "carriers_trapped_by_the_perfect_sheet": {"about": "In the same cells and methods, the sheet with no defect was searched for a pair of holes or of electrons that traps itself, from joined atoms and broken bonds, and in HSE06 for a single carrier, from a few distortions. A positive depth means that they are lower trapped than in the band, and a negative one that the state is metastable. No barrier to trapping was calculated, and none of this was checked against a measurement.", "states": [{"carriers": "an electron", "structure_in_HSE06": "No bond is made or broken. The largest moment is 0.53 μB, on Mo.", "transition": "(0/-1)", "below_the_conduction_band_eV": {"HSE06": -0.29, "screened hybrid": -0.07}}]}, "formation_energy_eV_per_formula_unit": {"HSE06": -2.31, "r²SCAN+rVV10": -2.05, "rev-vdW-DF2": -1.85}}, "formation_energy_when_neutral_eV": {"from black P and bcc Mo": {"HSE06": 4.89, "r²SCAN+rVV10": 4.58, "rev-vdW-DF2": 4.33}, "on the two limits": "They are lower bounds, since a guest's own compounds with the host's elements may form first, which can raise them by several eV.", "Mo-rich, with P from black P": {"HSE06": 4.89, "r²SCAN+rVV10": 4.58, "rev-vdW-DF2": 4.33}, "Se-rich, with P from black P": {"HSE06": 2.58, "r²SCAN+rVV10": 2.54, "rev-vdW-DF2": 2.48}}, "charge_with_the_Fermi_level_at_mid_gap": {"HSE06": "0 or -1", "screened hybrid": "0", "r²SCAN+rVV10": "0", "rev-vdW-DF2": "0 or -1"}, "charges_stable_within_the_gap": {"HSE06": [1, 0, -1], "screened hybrid": [1, 0, -1]}, "charge_transition_levels": [{"transition": "(+1/0)", "from_the_vacuum_eV": {"HSE06": -5.45, "screened hybrid": -5.45, "r²SCAN+rVV10": -5.49, "rev-vdW-DF2": -5.54, "r²SCAN+rVV10 with spin–orbit coupling": -5.48}, "above_the_valence_band_eV": {"HSE06": 0.27, "screened hybrid": 0.53, "r²SCAN+rVV10": 0.09, "rev-vdW-DF2": -0.01, "r²SCAN+rVV10 with spin–orbit coupling": 0.0}, "below_the_conduction_band_eV": {"HSE06": 1.71, "screened hybrid": 1.9, "r²SCAN+rVV10": 1.48, "rev-vdW-DF2": 1.5, "r²SCAN+rVV10 with spin–orbit coupling": 1.46}}, {"transition": "(0/-1)", "from_the_vacuum_eV": {"HSE06": -4.65, "screened hybrid": -4.65, "r²SCAN+rVV10": -4.69, "rev-vdW-DF2": -4.73, "r²SCAN+rVV10 with spin–orbit coupling": -4.68}, "above_the_valence_band_eV": {"HSE06": 1.08, "screened hybrid": 1.34, "r²SCAN+rVV10": 0.89, "rev-vdW-DF2": 0.8, "r²SCAN+rVV10 with spin–orbit coupling": 0.8}, "below_the_conduction_band_eV": {"HSE06": 0.9, "screened hybrid": 1.1, "r²SCAN+rVV10": 0.68, "rev-vdW-DF2": 0.69, "r²SCAN+rVV10 with spin–orbit coupling": 0.66}}], "agreement_of_the_methods": "HSE06, r²SCAN+rVV10 and rev-vdW-DF2 agree on the sign of the formation energy from the elements, and span 0.56 eV, or 11% of the largest. HSE06, screened hybrid, r²SCAN+rVV10 and rev-vdW-DF2 agree on its charge at mid-gap, though a level lies close to there. From the vacuum, the 4 functionals' (+1/0) levels span 0.09 eV, or 5% of HSE06's gap. From the vacuum, the 4 functionals' (0/-1) levels span 0.08 eV, or 4% of HSE06's gap.", "states": [{"charge": 1, "method": "HSE06", "net_spin_μB": 2, "structure": "One P lies 0.27 Å along the normal and 0.76 Å sideways from a site of Mo, with 5 Se at 2.35 (×2), 2.39 (×2) and 2.59 Å and 2 Mo at 2.71 Å. From it, that site's other neighbours are 1 Se at 3.55 Å.", "largest_moments_μB": ["Se 0.41", "Mo 0.40", "Mo 0.40", "Mo 0.31", "Mo 0.31"], "Bader_charges_e": ["P +0.27"], "one_electron_levels_in_the_gap_eV": {"HSE06": ["1.55: up, empty, 58% on Se, 32% on Mo, 10% on P", "1.63: up, empty, 75% on Mo, 24% on Se", "1.94: up, empty, 60% on Mo, 38% on Se", "0.86 (×2): down, empty, 52% on Mo, 45% on Se", "1.76: down, empty, 49% on Se, 45% on Mo, 6% on P"], "r²SCAN+rVV10 with spin–orbit coupling": ["0.36: empty", "0.42: empty", "1.04: empty", "1.18: empty", "1.22: empty"]}, "charge_correction_eV": 0.72, "nearest_atoms": ["P 0.00 0.00 -0.30", "Se 2.11 -1.22 -1.18", "Se 0.72 1.45 1.45", "Se -0.90 -1.35 1.45", "Se 0.69 1.66 -1.81", "Se -1.09 -1.43 -1.81", "Mo -1.04 2.49 -0.11", "Mo -2.68 -0.34 -0.11", "Se 2.46 -1.42 1.83", "Mo 2.37 -3.29 0.15", "Mo 4.03 -0.40 0.15", "Mo 2.34 2.56 -0.06", "Mo -1.05 -3.30 -0.06", "Se -2.69 1.55 -1.77", "Se -2.64 1.52 1.58"], "next_states_found": [{"higher_by_eV": {"HSE06": 0.07}, "net_spin_μB": 0, "structure": "One P lies 0.28 Å along the normal and 0.75 Å sideways from a site of Mo, with 5 Se at 2.34 (×2), 2.38 (×2) and 2.60 Å and 2 Mo at 2.71 Å. From it, that site's other neighbours are 1 Se at 3.57 Å. Its moments are opposed (a broken-symmetry state), so this isn't a true gap between multiplets."}, {"higher_by_eV": {"HSE06": 0.22}, "net_spin_μB": 0, "structure": "One P lies 0.31 Å along the normal and 0.73 Å sideways from a site of Mo, with 5 Se at 2.33 (×2), 2.39, 2.44 and 2.62 Å and 2 Mo at 2.71 Å. From it, that site's other neighbours are 1 Se at 3.57 Å."}]}, {"charge": 0, "method": "HSE06", "net_spin_μB": 1, "structure": "One P lies 0.25 Å along the normal and 0.75 Å sideways from a site of Mo, with 5 Se at 2.34, 2.36 (×2), 2.38 and 2.58 Å and 2 Mo at 2.72 Å. From it, that site's other neighbours are 1 Se at 3.53 Å.", "largest_moments_μB": ["Mo 0.49", "Se 0.28", "Mo 0.08"], "Bader_charges_e": ["P +0.29"], "one_electron_levels_in_the_gap_eV": {"HSE06": ["0.09: up, filled, 62% on Mo, 36% on Se", "0.26: up, filled, 69% on Mo, 29% on Se", "1.65: up, empty, 54% on Se, 38% on Mo, 8% on P", "1.87: up, empty, 77% on Mo, 21% on Se", "0.03: down, filled, 52% on Mo, 45% on Se", "0.32: down, filled, 59% on Mo, 40% on Se", "1.00: down, empty, 51% on Se, 46% on Mo", "1.78: down, empty, 49% on Se, 44% on Mo, 7% on P"], "r²SCAN+rVV10 with spin–orbit coupling": ["0.07: filled", "0.19: filled", "0.25: filled", "0.55: empty", "1.17: empty", "1.27: empty", "1.36: empty"]}, "nearest_atoms": ["P 0.00 0.00 -0.28", "Se 2.12 -1.15 -1.19", "Se 0.75 1.44 1.43", "Se -1.11 -1.41 -1.79", "Se 0.71 1.67 -1.79", "Se -0.94 -1.32 1.46", "Mo -1.02 2.51 -0.10", "Mo -2.70 -0.32 -0.10", "Se 2.45 -1.39 1.85", "Mo 2.38 -3.22 0.17", "Mo 4.02 -0.32 0.11", "Mo 2.36 2.56 -0.07", "Mo -1.07 -3.28 -0.05", "Se -2.67 1.58 -1.75", "Se -2.62 1.55 1.58"]}, {"charge": -1, "method": "HSE06", "net_spin_μB": 0, "structure": "One P lies 0.23 Å along the normal and 0.73 Å sideways from a site of Mo, with 5 Se at 2.35 (×2), 2.37 (×2) and 2.54 Å and 2 Mo at 2.74 Å. From it, that site's other neighbours are 1 Se at 3.54 Å.", "Bader_charges_e": ["P +0.31"], "one_electron_levels_in_the_gap_eV": {"HSE06": ["0.09: filled, 50% on Mo, 47% on Se", "0.46: filled, 71% on Mo, 27% on Se", "0.53: filled, 64% on Se, 34% on Mo", "1.85: empty, 51% on Se, 42% on Mo, 7% on P"], "r²SCAN+rVV10 with spin–orbit coupling": ["0.02 (×2): filled", "0.38 (×2): filled", "0.47 (×2): filled", "1.35 (×2): empty"]}, "charge_correction_eV": 0.71, "nearest_atoms": ["P 0.00 0.00 -0.25", "Se 2.05 -1.19 -1.17", "Se 0.70 1.47 1.44", "Se -0.92 -1.35 1.45", "Se 0.68 1.68 -1.78", "Se -1.12 -1.43 -1.78", "Mo -1.05 2.52 -0.09", "Mo -2.71 -0.36 -0.09", "Se 2.44 -1.41 1.89", "Mo 2.30 -3.26 0.13", "Mo 3.97 -0.37 0.13", "Mo 2.32 2.57 -0.06", "Mo -1.06 -3.30 -0.06", "Se -2.69 1.55 -1.74", "Se -2.65 1.53 1.58"]}], "lowest_neutral_shapes_of_the_search": [{"method": "r²SCAN+rVV10, roughly, in the small cell", "above_the_lowest_eV": 0.0, "net_spin_μB": 1, "structure": "One P lies 0.26 Å along the normal and 0.75 Å sideways from a site of Mo, with 5 Se at 2.37 (×2), 2.38, 2.41 and 2.62 Å and 2 Mo at 2.73 Å. From it, that site's other neighbours are 1 Se at 3.58 Å."}, {"method": "r²SCAN+rVV10, roughly, in the small cell", "above_the_lowest_eV": 0.38, "net_spin_μB": 1, "structure": "One P lies on a site of Mo, with 6 Se at 2.47 (×2) and 2.50 (×4) Å."}, {"method": "r²SCAN+rVV10, roughly, in the small cell", "above_the_lowest_eV": 2.01, "net_spin_μB": 1, "structure": "One Mo lies 0.10 Å from the sheet's middle plane, in a hollow, with 1 P at 2.38 Å, 6 Se at 2.49, 2.55, 2.57 (×2) and 2.62 (×2) Å and 2 Mo at 2.62 and 3.64 Å. One P lies 0.09 Å along the normal and 0.99 Å sideways from a site of Mo, with 3 Se at 2.27, 2.36 and 2.49 Å and 3 Mo at 2.38, 2.56 and 2.64 Å. From it, that site's other neighbours are 3 Se at 2.84, 3.31 and 3.34 Å. A site of Mo is empty, and around it Se–Se is 2.77, 3.11, 3.20, 3.24 (×2), 3.33, 3.54 (×2) and 3.60 Å, against 3.30 Å in the perfect sheet. Those two sites are 3.30 Å apart, in one plane of atoms."}], "run_times": ["r²SCAN+rVV10 single point in our DFT code (48 atoms): 16 s on 4 vCPUs (AMD EPYC).", "r²SCAN+rVV10 rough relaxations of the search, up to eight in turn, in our DFT code, 16 runs (48 atoms): 71 to 1,456 s each on 4 vCPUs (AMD EPYC 9755).", "relaxations with a learned potential, and not DFT (48 atoms): 8 s on one shared H100.", "r²SCAN+rVV10 single point in our DFT code, 6 runs (108 atoms): 37 to 193 s each on 16 vCPUs (AMD EPYC, AMD EPYC 9755).", "r²SCAN+rVV10 relaxation in our DFT code, 11 runs (108 atoms): 81 to 546 s each on 16 vCPUs (AMD EPYC 9755, Intel Xeon 6975P-C, Intel Xeon Platinum 8488C).", "HSE06 single point in our DFT code (108 atoms): 18 s on one H200.", "HSE06 relaxation in our DFT code, 8 runs (108 atoms): 14 to 41 s each on one H100.", "HSE06 search for a lower electronic state in our DFT code, 4 runs (108 atoms): 43 to 67 s each on one H100.", "r²SCAN+rVV10 search for a lower electronic state in our DFT code, 5 runs (108 atoms): 455 to 2,565 s each on 16 vCPUs (AMD EPYC 9755, Intel Xeon 6975P-C, Intel Xeon Platinum 8259CL).", "screened hybrid single point in our DFT code (108 atoms): 23 s on one H200.", "screened hybrid single point with a search for a lower electronic state in our DFT code, 4 runs (108 atoms): 68 to 125 s each on one H100.", "rev-vdW-DF2 single point in our DFT code (108 atoms): 30 s on 16 vCPUs (AMD EPYC).", "rev-vdW-DF2 relaxation with a search for a lower electronic state in our DFT code, 4 runs (108 atoms): 102 to 379 s each on 16 vCPUs (AMD EPYC 9755, Intel Xeon 6975P-C).", "r²SCAN+rVV10 spin–orbit single point in our DFT code (108 atoms): 14 s on one H200.", "r²SCAN+rVV10 spin–orbit single point with a search for a lower electronic state in our DFT code, 4 runs (108 atoms): 27 to 202 s each on one H100."]}